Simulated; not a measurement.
{"material": "W(110) on ZrC(001) (rock salt structure)", "family": "metal films on conducting carbides and nitrides", "design": {"metal": "W(110)", "substrate": "ZrC(001)"}, "interface": "W(110) on ZrC(001) (rock salt structure)", "metal_structure": "bcc", "model": "A clean film on a clean face, at 0 K. It is strained to a common cell with at least six of its atoms to a layer, and never to a smaller one or a multiple of that, even where the two lattices match, so it usually meets the face at many different sites. The work of adhesion is the work to part them, or twice the metal's surface energy if that is less. The contact angle follows from it by the Young–Dupré equation.", "method": "r²SCAN+rVV10 with PAW at 450 eV, in the DFT code. The learned potential PET-MAD searched for the face's reconstruction and the film's placing, and DFT relaxed the lowest that it found, with the ceramic's lower half held and the film's outer layers rigid. There is no dipole correction. Each material's crystal and surface energy, and an insulator's band edges, were calculated once beforehand, and aren't among this design's timed runs.", "check_against_measurements": {"summary": "The work of adhesion was compared with published wetting, mostly read at second hand (Samsonov 1980, Xiao 1996, Nicholas 1998, Frage 2002, and others). Nearly all is of liquid drops, whose works were divided by 0.78, the median ratio of the liquids' measured tensions to the calculated surface energies. Only six pairs on these crystals were scored, too few for a verdict. Changes between Ag, Cu, Co and Ni on TiN were 0.89 J/m² off, against 1.68 for predicting none. The one change of substrate was 2.7 J/m² off, against a single doubtful angle for Co on ZrN, so the least change is supported only for a change of metal. On TiN and TiC, Ag, Cu, Co and Sn came out 0.5 to 1.2 J/m² too high. Pairs that reacted in the laboratory or were disputed were left out, though some are allowed here, such as Co on TiC. The angle was not scored, and the height is unchecked. Those six are all on the rock salt structure. Two that were found later, Cu on Mo₂C and Ag on Ti₂SnC, were missed by 0.1 and 0.2 J/m². The second was calculated to wet fully, so its value is just twice silver's surface energy. The other structures are unchecked, as are films of Sb, Bi and compounds.", "properties": {"work of adhesion": {"bar": "missed, with an error in a change of 1.30 J/m² where at most 0.45 was allowed, on 4 independent changes where 8 were needed", "least_change_taken_as_resolved": "1.5 J/m²"}}}, "work_of_adhesion_J_per_m2": 3.67, "work_to_part_J_per_m2": 3.67, "work_to_part_before_sides_relax_J_per_m2": 5.5, "work_to_part_by_PET_MAD_J_per_m2": 3.33, "contact_angle_degrees": 93, "metal_surface_energy_J_per_m2": 3.91, "ceramic_surface_energy_mean_of_both_faces_J_per_m2": 2.0, "first_layer_above_highest_ceramic_atom_angstrom": 1.63, "first_layer_to_nearest_ceramic_atom": {"W–Zr": {"least_angstrom": 2.67, "mean_angstrom": 2.87}, "W–C": {"least_angstrom": 2.2, "mean_angstrom": 2.25}}, "area_angstrom2": 44.2, "film_principal_strains": [0.052, -0.0082], "angle_as_laid_between_film_shortest_in_plane_bond_and_face_shortest_repeat_degrees": 11.3, "k_mesh": [5, 3, 1], "structure_relaxed_by_PET_MAD": {"cell_angstrom": [[3.326, 3.326, 0.0], [-6.651, 6.651, 0.0], [0.0, 0.0, 27.035]], "elements": ["Zr", "Zr", "Zr", "Zr", "C", "C", "C", "C", "Zr", "Zr", "Zr", "Zr", "C", "C", "C", "C", "Zr", "Zr", "Zr", "Zr", "C", "C", "C", "C", "Zr", "Zr", "Zr", "Zr", "C", "C", "C", "C", "W", "W", "W", "W", "W", "W", "W", "W", "W", "W", "W", "W", "W", "W", "W", "W", "W", "W", "W", "W", "W", "W", "W", "W"], "positions_angstrom": [[-1.663, 4.988, 5.564], [-4.988, 4.988, 5.564], [1.663, 1.663, 5.564], [-1.663, 1.663, 5.564], [0.0, 6.65, 5.5], [-3.325, 6.65, 5.5], [-3.325, 9.976, 5.5], [0.0, 3.324, 5.5], [-3.326, 3.326, 7.834], [-3.326, 6.651, 7.834], [0.0, 0.0, 7.834], [-0.0, 3.326, 7.834], [-1.663, 4.988, 7.834], [-4.988, 4.988, 7.834], [1.663, 1.663, 7.834], [-1.663, 1.663, 7.834], [-1.649, 5.014, 10.094], [-4.962, 5.0, 10.097], [1.648, 1.643, 10.164], [-1.682, 1.648, 10.164], [-3.324, 3.354, 10.222], [-3.294, 6.649, 10.222], [-0.002, -0.032, 10.172], [-0.029, 3.321, 10.172], [0.143, 6.696, 12.483], [-3.279, 6.79, 12.482], [-3.417, 9.971, 12.428], [-0.0, 3.231, 12.428], [-1.697, 5.097, 13.254], [-4.878, 4.95, 13.241], [1.568, 1.594, 12.544], [-1.726, 1.563, 12.545], [1.649, 4.515, 14.71], [2.074, 7.132, 14.962], [-0.903, 6.451, 14.957], [-0.184, 9.056, 14.952], [-2.832, 8.715, 14.962], [4.528, 4.965, 14.708], [2.662, 3.237, 17.075], [3.249, 5.976, 17.075], [0.434, 5.394, 17.089], [0.954, 8.121, 17.14], [-1.843, 7.594, 17.14], [-1.244, 10.398, 17.086], [1.53, 4.289, 19.3], [2.084, 7.06, 19.3], [-0.687, 6.506, 19.3], [-0.133, 9.277, 19.3], [-2.904, 8.723, 19.3], [4.301, 4.843, 19.3], [2.638, 3.18, 21.535], [3.193, 5.952, 21.535], [0.422, 5.397, 21.535], [0.976, 8.169, 21.535], [-1.796, 7.614, 21.535], [-1.241, 10.386, 21.535]]}, "structure_relaxed_by_DFT": {"cell_angstrom": [[3.326, 3.326, 0.0], [-6.651, 6.651, 0.0], [0.0, 0.0, 27.035]], "elements": ["Zr", "Zr", "Zr", "Zr", "C", "C", "C", "C", "Zr", "Zr", "Zr", "Zr", "C", "C", "C", "C", "Zr", "Zr", "Zr", "Zr", "C", "C", "C", "C", "Zr", "Zr", "Zr", "Zr", "C", "C", "C", "C", "W", "W", "W", "W", "W", "W", "W", "W", "W", "W", "W", "W", "W", "W", "W", "W", "W", "W", "W", "W", "W", "W", "W", "W"], "positions_angstrom": [[-1.663, 4.988, 5.564], [-4.988, 4.988, 5.564], [1.663, 1.663, 5.564], [-1.663, 1.663, 5.564], [0.0, 6.65, 5.5], [-3.325, 6.65, 5.5], [-3.325, 9.976, 5.5], [0.0, 3.324, 5.5], [-3.326, 3.326, 7.834], [-3.326, 6.651, 7.834], [0.0, 0.0, 7.834], [0.0, 3.326, 7.834], [-1.663, 4.988, 7.834], [-4.988, 4.988, 7.834], [1.663, 1.663, 7.834], [-1.663, 1.663, 7.834], [-1.656, 5.016, 10.09], [-4.959, 4.994, 10.088], [1.656, 1.643, 10.181], [-1.681, 1.654, 10.18], [-3.325, 3.357, 10.208], [-3.293, 6.651, 10.208], [0.007, -0.034, 10.178], [-0.032, 3.332, 10.178], [0.143, 6.694, 12.502], [-3.278, 6.791, 12.503], [-3.416, 9.965, 12.447], [-0.008, 3.232, 12.448], [-1.704, 5.091, 13.258], [-4.881, 4.942, 13.265], [1.555, 1.609, 12.561], [-1.713, 1.551, 12.56], [1.633, 4.486, 14.757], [2.037, 7.114, 14.985], [-0.91, 6.451, 14.946], [-0.198, 9.063, 14.947], [-2.861, 8.685, 14.987], [4.489, 4.954, 14.757], [2.643, 3.218, 17.079], [3.223, 5.964, 17.078], [0.408, 5.384, 17.09], [0.93, 8.111, 17.133], [-1.862, 7.577, 17.134], [-1.263, 10.379, 17.09], [1.511, 4.277, 19.296], [2.065, 7.049, 19.296], [-0.706, 6.494, 19.296], [-0.152, 9.266, 19.296], [-2.923, 8.711, 19.296], [4.282, 4.832, 19.296], [2.619, 3.169, 21.531], [3.174, 5.94, 21.531], [0.402, 5.386, 21.531], [0.957, 8.157, 21.531], [-1.815, 7.603, 21.531], [-1.26, 10.374, 21.531]]}, "notes_on_the_results": {"warnings": ["The ceramic's highest atom, from which the height is taken, is one C that stands 0.76 Å higher than the top of the bare face. It needn't have risen alone."]}, "run_times": ["search of a film's placings with PET-MAD (56 atoms): 35 s on 16 vCPUs (Intel Xeon).", "r²SCAN+rVV10 relaxation of a slab, 5 runs (24 to 56 atoms): 38 to 130 s each on 16 vCPUs (AMD EPYC)."]}